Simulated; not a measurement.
{"reaction": "SiH3(OEt) → SiH4 + MeCHO", "what": "β-Hydride elimination from OEt in ethoxysilane, in the gas", "ligands": {"OEt": "ethoxo"}, "about": "Each species is calculated as one uncharged molecule in vacuum, in its lowest form found, whatever its form in a real solid, liquid or vapour. Molecules are chosen to fill series, and some have never been made.", "series": ["β-Hydride elimination from OEt in MH3(OEt), in the gas", "β-Hydride elimination from X in SiH3X, in the gas", "β-Hydride elimination from OEt in Si(OEt)Z3, in the gas"], "method": {"program": "The DFT code, in Gaussian basis sets, with all electrons and scalar relativity (X2C).", "structures": "Shapes, conformers and spins were searched with the learned potential OrbMol-v2. The lowest few of each spin were then relaxed in PBE0-D3(BJ), which also gave the harmonic vibrations. That used x2c-TZVPPall on C and H, and the energies' basis on other atoms.", "energies": "Single points on those structures, each with a search for lower electronic states, in x2c-TZVPPall (quadruple zeta from K on) with added diffuse functions, and with no counterpoise correction. Open shells are unrestricted, and so is a singlet where that lowers it. Each species has the spin that is lowest in ωB97M-V, which is the main method. ωB97M(2) is a double hybrid.", "CCSD(T)": "On restricted Hartree–Fock orbitals, in x2c-TZVPPall, plus MP2's change on going to x2c-QZVPPall with added diffuse functions. Hf to Hg instead have cc-pwCVTZ-PP and cc-pwCVQZ-PP, with core potentials. The valence is correlated, with any shells just under it, and the rest is frozen. It isn't extrapolated to a complete basis.", "thermal_terms": "An ideal gas at 1 bar, of rigid rotors with PBE0-D3(BJ)'s unscaled harmonic vibrations. The entropy of modes under about 100 cm⁻¹ is damped by Grimme's formula. Only one conformer counts, so entropies and free energies of floppy molecules are rough. All the methods share these terms, and the spin–orbit shift.", "charges_and_bond_orders": "Intrinsic charges and spin populations come from the DFT code's own form of intrinsic atomic orbitals, and bond orders are Wiberg–Mayer indices in similar orbitals.", "spin_orbit_coupling": "Only degenerate radicals' first-order lowering is counted, from their PBE0 orbitals, or for a free atom from the DFT code's built-in PBE atom."}, "check_against_measurements": "This kind of step is unchecked, as the check had no such case. On 16 measured enthalpies of reductive elimination (of H2, CH4, SiH4 or a halogen, mostly from groups 13 and 14), ωB97M-V is off by a mean of 11 kJ/mol (3.7%), and passes the marks that were set beforehand.", "check_of_the_search": "Of 139 random reactions that were searched again, with 2.5 times the effort and other random starts, 0 of 263 species and 2 of 32 saddles came out over 4 kJ/mol lower. The largest fall in a barrier was 41 kJ/mol (13%). The reaction enthalpies moved by a mean of 0.1 kJ/mol (0.04%). That leaves out 1 whose repeat hadn't ended.", "products_less_reactants": {"enthalpy_at_298_K_kJ_per_mol": {"ωB97M-V": 145.7, "PBE0-D3(BJ)": 147.7, "r²SCAN-D4": 145.4, "ωB97M(2)": 144.8, "CCSD(T)": 146.9}, "agreement": "The 5 values agree on its sign. They span 3 kJ/mol, or 2% of ωB97M-V's.", "its_parts_kJ_per_mol": {"ωB97M-V electronic energy": 165.5, "spin–orbit shift": 0.0, "PBE0-D3(BJ) zero-point energy": -23.6, "heating to 298 K": 3.9}, "PBE0-D3(BJ)_entropy_at_298_K_J_per_mol_K": 142, "ωB97M-V_Gibbs_energy_at_1_bar_kJ_per_mol": {"298 K": 103, "500 K": 73, "700 K": 43}, "D3(BJ)_dispersion's_part_of_PBE0's_value_kJ_per_mol": 6.4}, "barrier": {"path": "One step, in the reactant's spin, in which a hydrogen moves from the ligand's β carbon to the centre, through a four-membered ring. No other mechanism was searched, and one may be faster.", "search": "It's the lowest found in 16 tries with the learned potential OrbMol-v2, refined in PBE0-D3(BJ). It was followed downhill to both sides in PBE0-D3(BJ) too.", "check_against_measurements": "This reaction counts as unchecked, as the check had too few cases like it. A check on 9 measured activation energies (of β-hydride elimination from alkyls of B, Al and Ga, and of the decay of SiH4, Si2H6 and GeH4) missed its marks, as only 5 gave a saddle in PBE0. With ωB97M-V added for such saddles, 9 of the same cases give one, and ωB97M-V is off by a mean of 10 kJ/mol (6.3%), and most on Si2H6, whose saddle lies under its products. Its changes between like molecules are 83% off, and too few are clear for a verdict.", "from_the_separate_reactants_to_the_saddle_without_tunnelling": {"enthalpy_at_298_K_kJ_per_mol": {"ωB97M-V": 290.3, "PBE0-D3(BJ)": 278.4, "r²SCAN-D4": 275.0, "ωB97M(2)": 296.1, "CCSD(T)": 299.4}, "agreement": "The 5 values agree on its sign. They span 24 kJ/mol, or 8% of ωB97M-V's.", "its_parts_kJ_per_mol": {"ωB97M-V electronic energy": 306.2, "spin–orbit shift": 0.0, "PBE0-D3(BJ) zero-point energy": -14.5, "heating to 298 K": -1.3}, "PBE0-D3(BJ)_entropy_at_298_K_J_per_mol_K": -5, "ωB97M-V_Gibbs_energy_at_1_bar_kJ_per_mol": {"298 K": 292, "500 K": 292, "700 K": 292}, "D3(BJ)_dispersion's_part_of_PBE0's_value_kJ_per_mol": -1.5}, "saddle_in_PBE0-D3(BJ)": {"imaginary_wavenumber_cm⁻¹": 722, "breaking": [{"bond": "C–H", "length_Å": 1.475, "order": 0.36}, {"bond": "Si–O", "length_Å": 2.064, "order": 0.2}], "forming": [{"bond": "Si–H", "length_Å": 1.599, "order": 0.47}], "moving_hydrogen's_intrinsic_charge_e": -0.06, "centre's_intrinsic_charge_e": 0.77, "atoms_Å": "Si 0.000 0.000 0.000; H -0.285 -0.560 -1.337; H -0.958 0.113 1.117; H 1.041 -0.966 0.529; C 0.460 3.327 0.357; C 0.207 2.192 -0.594; O -0.965 1.685 -0.698; H 0.012 4.213 -0.102; H -0.036 3.150 1.309; H 1.524 3.512 0.504; H 0.855 2.214 -1.489; H 1.070 1.187 0.055"}}, "rates": {"method": "Transition-state theory for this one path, with no tunnelling or recrossing. It's capped where the step or its reverse would outrun the collisions of hard spheres 5 Å across. It's the forward rate alone, in the high-pressure limit, so a small molecule at a reactor's pressure can be far slower, and a surface far faster. The rates aren't checked against measurements, and an error of 10 kJ/mol changes one 8-fold at 300 °C. The methods share their entropies, whose error can be tenfold too, and isn't in the spread.", "200 °C": {"log10_of_the_rate_per_s": {"ωB97M-V": -19.2, "PBE0-D3(BJ)": -17.9, "r²SCAN-D4": -17.5, "ωB97M(2)": -19.9, "CCSD(T)": -20.2}, "spread_across_methods_in_powers_of_ten": 2.7, "in_ωB97M-V": {"set_by": "the saddle", "ΔH_kJ_per_mol": 290, "log10_of_the_prefactor_of_exp(−ΔH/RT)_per_s": 12.8}}, "300 °C": {"log10_of_the_rate_per_s": {"ωB97M-V": -13.5, "PBE0-D3(BJ)": -12.5, "r²SCAN-D4": -12.1, "ωB97M(2)": -14.1, "CCSD(T)": -14.4}, "spread_across_methods_in_powers_of_ten": 2.2, "in_ωB97M-V": {"set_by": "the saddle", "ΔH_kJ_per_mol": 290, "log10_of_the_prefactor_of_exp(−ΔH/RT)_per_s": 12.9}}, "400 °C": {"log10_of_the_rate_per_s": {"ωB97M-V": -9.5, "PBE0-D3(BJ)": -8.6, "r²SCAN-D4": -8.3, "ωB97M(2)": -10.0, "CCSD(T)": -10.2}, "spread_across_methods_in_powers_of_ten": 1.9, "in_ωB97M-V": {"set_by": "the saddle", "ΔH_kJ_per_mol": 290, "log10_of_the_prefactor_of_exp(−ΔH/RT)_per_s": 13.0}}}, "species": [{"species": "SiH3(OEt)", "name": "ethoxysilane", "formula": "C2H8OSi", "spin": "singlet", "starts_relaxed": {"by the learned potential": 24, "by DFT, until clearly higher": 2}, "in_PBE0-D3(BJ)": {"bonds_to_the_centre": [{"ligand": "H", "count": 1, "distances_Å": {"Si–H": 1.479}, "bond_order": 0.95, "relaxed_force_constant_N_per_m": 290, "ligand's_intrinsic_charge_e": -0.13}, {"ligand": "H", "count": 2, "distances_Å": {"Si–H": 1.489}, "bond_order": 0.91, "relaxed_force_constant_N_per_m": 276, "ligand's_intrinsic_charge_e": -0.16}, {"ligand": "OEt", "count": 1, "distances_Å": {"Si–O": 1.642}, "bond_order": 0.79, "relaxed_force_constant_N_per_m": 470, "ligand's_intrinsic_charge_e": -0.45}], "angles_degrees": {"H–Si–H": [108, 110], "H–Si–O": [107, 111]}, "centre's_charge_e": {"intrinsic": 0.91, "Bader": 2.86}, "dipole_moment_D": 1.12, "highest_filled_level_eV": -8.11, "orbital_gap_eV": 7.93, "zero_point_energy_kJ_per_mol": 250.7, "entropy_at_298_K_J_per_mol_K": 325, "strongest_harmonic_infrared_bands_[cm⁻¹,km/mol]": [[950, 127], [983, 171], [1154, 235], [2196, 240], [2253, 104]], "atoms_Å": "Si 0.000 0.000 0.000; H -1.340 -0.482 -0.400; H 0.395 -0.595 1.307; H 1.016 -0.402 -1.012; C 0.594 3.884 0.494; C 1.006 2.434 0.476; O -0.103 1.635 0.109; H 0.242 4.193 -0.491; H -0.212 4.043 1.212; H 1.439 4.516 0.775; H 1.826 2.281 -0.238; H 1.372 2.130 1.465"}}, {"species": "SiH4", "name": "silane", "formula": "H4Si", "spin": "singlet", "starts_relaxed": {"by the learned potential": 16, "by DFT, until clearly higher": 3}, "in_PBE0-D3(BJ)": {"bonds_to_the_centre": [{"ligand": "H", "count": 4, "distances_Å": {"Si–H": 1.484}, "bond_order": 0.98, "relaxed_force_constant_N_per_m": 286, "ligand's_intrinsic_charge_e": -0.11}], "angles_degrees": {"H–Si–H": [109]}, "centre's_charge_e": {"intrinsic": 0.46, "Bader": 2.68}, "dipole_moment_D": 0.0, "highest_filled_level_eV": -9.85, "orbital_gap_eV": 9.75, "zero_point_energy_kJ_per_mol": 81.3, "entropy_at_298_K_J_per_mol_K": 205, "strongest_harmonic_infrared_bands_[cm⁻¹,km/mol]": [[904, 364], [2238, 315]], "atoms_Å": "Si 0.000 0.000 0.000; H -0.189 -1.051 -1.030; H -1.316 0.583 0.359; H 0.622 -0.597 1.207; H 0.883 1.065 -0.537"}}, {"species": "MeCHO", "name": "acetaldehyde", "formula": "C2H4O", "smiles": "CC=O", "spin": "singlet"}], "run_times": ["search over shapes, conformers and spins, with the learned potential OrbMol-v2, 3 runs (5 to 12 atoms): 9 to 18 s each on 4 vCPUs (AMD EPYC).", "PBE0-D3(BJ) relaxations and vibrations, in the DFT code, 3 runs (5 to 12 atoms): 13 to 27 s each on 4 vCPUs (AMD EPYC).", "single points in four functionals, with PBE0's charges and bond orders, in the DFT code, 4 runs (5 to 12 atoms): 12 to 70 s each on 4 vCPUs (AMD EPYC).", "CCSD(T) in a triple-zeta basis, and MP2 in a quadruple-zeta one, in the DFT code, 2 runs (12 atoms): 21 to 37 s each on 8 vCPUs (AMD EPYC).", "CCSD(T) in a triple-zeta basis, and MP2 in a quadruple-zeta one, in the DFT code, 2 runs (5 to 7 atoms): 3 to 10 s each on 4 vCPUs (AMD EPYC).", "search for the saddle point, with the learned potential OrbMol-v2 (12 atoms): 118 s on 4 vCPUs (AMD EPYC).", "PBE0-D3(BJ) saddle search and vibrations, in the DFT code (12 atoms): 221 s on 4 vCPUs (AMD EPYC)."]}